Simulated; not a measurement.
{"formula": "BaHfF6", "space_group": "R-3m", "property": "spin–orbit splittings at the band edges", "method": {"name": "r²SCAN with spin–orbit coupling", "program": "dft", "known_error": "In our tests on 11 semiconductors with no atom heavier than tellurium, r²SCAN's split-off energies were typically 5% under the measured ones (in Carrier and Wei, arXiv:cond-mat/0403409), while its gaps are usually too narrow, and its spin splittings have had only one test against measurement (Sakano et al., arXiv:1205.3005)."}, "notes": ["The bands, and so the gap, were made self-consistent with spin–orbit coupling, with no atom moved.", "The crystal has an inversion, which with time reversal keeps every level twofold, so no band's spins are split.", "The remaining notes are on the crystal's structure and ground state.", "The gap of a halide in r²SCAN is typically 25 to 35% too narrow, by our tests."], "structure": {"cell": {"a": 7.537, "c": 7.525}, "sites": [["Ba", "3a", 0, 0, 0], ["Hf", "3b", 0, 0, 0.5], ["F", "18h", 0.1204, 0.8796, 0.6643]], "relaxed_in": "r²SCAN", "starting_structure": "a calculated one from the Alexandria database"}, "values": {"r²SCAN_gap_without_the_coupling_eV": 7.83, "r²SCAN_gap_with_the_coupling_eV": 7.82, "valence_top_at": "Γ", "conduction_bottom_at": "Γ", "valence_spin_splitting_meV": 0, "valence_spin_splitting_coefficient_α_eV_Å": 0, "conduction_spin_splitting_meV": 0, "conduction_spin_splitting_coefficient_α_eV_Å": 0}, "ground_state": {"method": "r²SCAN", "program": "dft", "energy_above_hull_meV_per_atom": 36, "magnetic_order": "none"}, "notes_on_the_results": {"notes": ["Without the coupling, neither edge is a threefold level that lies clear of the other bands, so no split-off energy is given.", "The remaining notes are on the crystal's structure and ground state.", "The crystal lies 36 meV per atom above another structure of this formula, one built by analogy with a form of BaZrF₆, in space group P2_1/c."]}, "run_times": {"this_property": ["r²SCAN+SOC single point with band energies (8 atoms, 108 k-points, with a search for the band edges over many further k-points): 7 s on 16 vCPUs (AMD EPYC)."]}}